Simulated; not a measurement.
{"formula": "PdCu2Au3In3", "space_group": "P-62m", "property": "relaxed structure and formation energy", "method": {"name": "r²SCAN", "program": "dft", "known_error": "On alloys and other crystals with few anions or none in our tests, it missed measured formation enthalpies by 0.05 eV per atom and volumes by 1.5% on average. Its competing phases and elements may have used any of our builds. Put on one zero, their energies agreed within 0.13 meV per atom in nine of ten, but about one magnetic run in fifty ended in another state."}, "notes": ["A learned potential took the relaxation's first steps, and DFT finished it. No distortion of lower symmetry was looked for, except any that an order of spins or orbitals brings, so the crystal may be unstable against one.", "The values with spin–orbit coupling rest on a further run, with no atom moved. All the others leave it out.", "The hull is built from a list of measured and predicted phases of these elements, in the same method. Most of those were relaxed by a learned potential and then loosely by DFT, which in a few left the potential's cell as it was.", "In our tests the cohesive energies of 22 transition metals missed by 0.4 eV per atom on average, and a compound carries its elements' errors in proportion.", "The states at the Fermi level are averaged over about 0.1 eV.", "The formation energy is relative to fcc Pd (ferromagnetic in r²SCAN, unlike the real metal; the moments lower that metal by about 10 meV per Pd atom), fcc Cu, fcc Au and tetragonal In.", "Our list of phases has no other structure of this formula, so none was compared."], "values": {"formation_energy_eV_per_atom": -0.162, "energy_above_hull_meV_per_atom": 106, "cohesive_energy_eV_per_atom": 3.42, "band_gap_eV": 0.0, "states_at_fermi_level_per_eV_per_atom": 0.36, "unenhanced_sommerfeld_coefficient_mJ_per_K2_per_mol_of_atoms": 0.84, "density_g_per_cm3": 12.48, "volume_Å3_per_atom": 17.28, "magnetic_order": "none", "formation_energy_with_spin_orbit_eV_per_atom": -0.164, "band_gap_with_spin_orbit_eV": 0.0, "states_at_fermi_level_with_spin_orbit_per_eV_per_atom": 0.36, "dimensions_of_bonding": 3, "is_polar": false, "nearest_neighbours_Å": {"Cu–In": 2.71, "Pd–In": 2.71, "Cu–Au": 2.81}, "neighbours": {"Pd": "6 In at 2.71 Å, 3 Au at 2.98 Å and 2 Pd at 3.09 Å", "Cu": "3 In at 2.71 Å, 6 Au at 2.81 Å and 2 Cu at 3.09 Å", "Au": "4 Cu at 2.81 Å, 6 In (2 at 2.87 and 4 at 3.10 Å), 1 Pd at 2.98 Å and 2 Au at 3.09 Å", "In": "2 Cu at 2.71 Å, 2 Pd at 2.71 Å, 6 Au (2 at 2.87 and 4 at 3.10 Å) and 2 In at 3.09 Å [anticuboctahedron]"}, "lowest_mixture_of_other_formulas": [{"formula": "AuIn", "space_group": "Cmcm", "share_of_atoms": 0.457, "formation_energy_eV_per_atom": -0.28, "structure_is_from": "our own calculations"}, {"formula": "Cu3Au", "space_group": "Pm-3m", "share_of_atoms": 0.296, "formation_energy_eV_per_atom": -0.041, "structure_is_from": "the Materials Project"}, {"formula": "Pd2In3", "space_group": "P-3m1", "share_of_atoms": 0.123, "formation_energy_eV_per_atom": -0.556, "structure_is_from": "the Materials Project"}, {"formula": "Pd2AuIn", "space_group": "P4/mmm", "share_of_atoms": 0.123, "formation_energy_eV_per_atom": -0.478, "structure_is_from": "OQMD"}], "energy_above_that_mixture_meV_per_atom": 106}, "structure": {"cell": {"a": 7.622, "c": 3.09}, "sites": [["Pd", "1a", 0, 0, 0], ["Cu", "2d", "1/3", "2/3", 0.5], ["Au", "3f", 0.3909, 0, 0], ["In", "3g", 0.7076, 0, 0.5]], "relaxed_in": "r²SCAN", "before_relaxation": {"source": "a calculated one from the Alexandria database", "space_group": "P-62m", "cell": {"a": 7.695, "c": 3.152}, "sites": [["Pd", "1a", 0, 0, 0], ["Cu", "2d", "1/3", "2/3", 0.5], ["Au", "3f", 0.3895, 0, 0], ["In", "3g", 0.708, 0, 0.5]]}}, "notes_on_the_results": {"notes": ["No lower state came from starting with parallel spins."]}, "run_times": {"relaxation_and_ground_state": ["The learned potential PET-MAD, first guess at the structure, which DFT may not use (9 atoms): 9 s on 4 vCPUs (AMD EPYC).", "r²SCAN single point, 5 runs (9 atoms): from 9 s (63 k-points, spin-polarised) to 19 s (784 k-points) on 4 vCPUs (AMD EPYC), summing to 67 s.", "r²SCAN relaxation, 2 runs (9 atoms): 20 s (325 k-points, 7 steps) and 35 s (300 k-points, 10 steps) on 4 vCPUs (AMD EPYC).", "r²SCAN relaxation (9 atoms, 784 k-points, 6 steps): 20 s on 16 vCPUs (AMD EPYC).", "r²SCAN single point with band energies (9 atoms, 325 k-points, bands at 152 k-points): 11 s on 16 vCPUs (AMD EPYC).", "r²SCAN single point with density of states (9 atoms, 160 k-points, 1,280-point k-mesh for the density of states): 24 s on 4 vCPUs (AMD EPYC).", "r²SCAN+SOC single point with density of states (9 atoms, 160 k-points, 1,280-point k-mesh for the density of states): 24 s on 16 vCPUs (AMD EPYC).", "Together these used 25 vCPU-minutes."]}}